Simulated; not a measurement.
{"formula": "Ta2NbO6", "space_group": "P4_2/mnm", "property": "band gap and magnetic moments under pressure", "method": {"name": "r²SCAN, from cells of slightly less and more volume with the shape and atoms relaxed, at 0 K", "program": "dft", "known_error": "In our tests of r²SCAN on nine mostly stiff crystals without moments, the gap's dE/d ln V was on average 1.0 eV from the measured one and its dE/dP 7 meV per GPa, though a soft crystal's error per GPa can be many times that, and those tests say nothing of a magnet's slopes."}, "notes": ["The slopes leave out spin–orbit coupling, which can change them.", "The remaining notes are on the crystal's structure and ground state.", "r²SCAN can choose the wrong magnetic order, or give one to a crystal that really has none."], "caution": "The crystal's structure or ground state is in some doubt; see the notes after the results.", "structure": {"cell": {"a": 4.956, "c": 8.684}, "sites": [["Ta", "4e", 0, 0, 0.3201], ["Nb", "2a", 0, 0, 0], ["O", "4f", 0.3062, 0.3062, 0], ["O", "8j", 0.2822, 0.2822, 0.3296]], "relaxed_in": "r²SCAN", "starting_structure": "a guess, made by putting other elements into another crystal's structure, and relaxing or resizing it with learned potentials"}, "values": {"gap_slope_with_pressure_meV_per_GPa": -9.7, "gap_slope_with_log_volume_eV": 2.39, "least_direct_gap_slope_with_log_volume_eV": 1.79, "log_moment_slope_with_log_volume": 2.05, "hydrostatic_bulk_modulus_GPa": 248}, "ground_state": {"method": "r²SCAN", "program": "dft", "energy_above_hull_meV_per_atom": 67, "band_gap_eV": 0.38, "band_gap_with_spin_orbit_eV": 0.34, "magnetic_order": "antiferromagnetic"}, "notes_on_the_results": {"notes": ["With 1% less and more volume (steps of 0.01 in ln V), and the shape and atoms relaxed, in the same magnetic order, the pressure changes by +2.54 and −2.42 GPa, which is a bulk modulus of 248 GPa. Each 1% of volume changes a by 0.33% and c by 0.35%.", "The r²SCAN gap changes by −24 meV when squeezed and by +24 meV when stretched, so dE/d ln V is 2.39 eV and dE/dP is −9.7 meV per GPa.", "The least direct gap changes by −18 meV when squeezed and by +18 meV when stretched, so its dE/d ln V is 1.79 eV and its dE/dP is −7.2 meV per GPa.", "The integral of the spin density's size, which is 0.09 μB per atom, changes by −2.05% when squeezed and by +2.05% when stretched, so d ln m/d ln V is 2.05.", "The remaining notes are on the crystal's structure and ground state.", "Without a U, the gap in r²SCAN of a compound with moments on an open d shell can be several times too narrow."]}, "run_times": {"this_property": ["r²SCAN relaxation in a fixed cell, 8 runs (36 atoms, 108 k-points, spin-polarised): from 71 s (1 step) to 3.6 min (4 steps) on 16 vCPUs, summing to 18 min.", "r²SCAN single point with band energies, 3 runs (36 atoms, 108 k-points, bands at 53 k-points, spin-polarised): 73 s to 2.4 min each on 16 vCPUs, summing to 5.3 min.", "Together these used 6.2 vCPU-hours."]}}